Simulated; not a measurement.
{"formula": "K2CdPuS4", "space_group": "P2/m", "property": "band gap", "method": {"name": "HSE06, without phonons or spin–orbit coupling", "program": "dft", "known_error": "We have no test on such magnets, and in our tests on four magnetic dioxides of actinides HSE06 missed the measured gap by 0.3 eV on average."}, "notes": ["The least direct gap is taken within one spin.", "HSE06 with spin–orbit coupling isn't set up here for magnets.", "Spin–orbit coupling, which is left out, splits a partly filled f shell, and may change this gap markedly.", "Coordinates of k are in the reciprocal axes of the conventional cell.", "The remaining notes are on the crystal's structure and ground state.", "A partly filled 5f shell has several states in r²SCAN, and a calculation can end in one that is up to 0.1 eV per atom above the lowest, with another gap and another ranking of the magnetic orders.", "r²SCAN puts the filled 5f levels of plutonium too high and the empty ones too low, so the real gap may be much wider than r²SCAN's.", "r²SCAN+rVV10 can choose the wrong magnetic order, or give one to a crystal that really has none."], "caution": "The crystal's structure or ground state is in some doubt; see the notes after the results.", "values": {"band_gap_eV": 1.38, "gap_type": "indirect", "valence_top_at": "zone-boundary point k = (0.5, 0, 0)", "conduction_bottom_at": "zone-boundary point k = (0, 0.5, 0.5)", "least_direct_gap_eV": 1.53, "least_direct_gap_at": "zone-boundary point k = (0, 0.5, 0.5)", "band_gap_with_spin_orbit_eV": null}, "structure": {"cell": {"a": 6.81, "b": 4.052, "c": 7.656, "beta": 108.49}, "sites": [["K", "1a", 0, 0, 0], ["K", "1e", 0.5, 0.5, 0], ["Cd", "1f", 0, 0.5, 0.5], ["Pu", "1g", 0.5, 0, 0.5], ["S", "2m", 0.2396, 0, 0.7001], ["S", "2n", 0.2747, 0.5, 0.2939]], "relaxed_in": "r²SCAN+rVV10", "starting_structure": "a calculated one from the Alexandria database"}, "ground_state": {"method": "r²SCAN+rVV10", "program": "dft", "energy_above_hull_meV_per_atom": 22, "band_gap_eV": 0.55, "band_gap_with_spin_orbit_eV": 0.49, "magnetic_order": "ferromagnetic", "kind_of_order_is_decided_in_this_method": false}, "notes_on_the_results": {"notes": ["Both edges belong to the majority spin.", "The remaining notes are on the crystal's structure and ground state.", "The ground state's moments on plutonium are the spins alone, without the orbital moments that spin–orbit coupling brings. The real moments on plutonium, and their order, may be quite different, or they may vanish.", "The magnetic order is undecided, since the lowest states are too close to rank with confidence."]}, "run_times": {"this_property": ["HSE06 single point with band energies, 2 runs (8 atoms, 45 k-points, bands at 9 k-points, spin-polarised): 3.3 to 5.4 min each on 16 vCPUs (Intel Xeon).", "PBEsol+U single point, 2 runs (8 atoms, 12 k-points, spin-polarised): 5 to 21 s each on 4 vCPUs.", "PBEsol+U search for the lowest filling of the orbitals (8 atoms, 12 k-points, spin-polarised, light settings): 22 s on 4 vCPUs (AMD EPYC).", "Together these used 2.4 vCPU-hours."]}}